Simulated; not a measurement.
{"formula": "CrNi5Rh6", "space_group": "Cmmm", "property": "Bader charges", "method": {"name": "r²SCAN, with Bader's analysis of the density", "program": "our DFT code", "known_error": "In our tests on over 100 crystals, our DFT code's and VASP's mean charges of an element differed by 0.01 e in the median, and by about 0.3 e at most, in perchlorates, where our DFT code's match a calculation with all the electrons."}, "notes": ["Sites are numbered by element in the order of the structure's list, and are given only where an element's atoms differ by 0.05 e or more.", "A Bader charge is not an oxidation state: in a salt it's usually smaller, and in an alloy it also counts how the atoms share the space.", "Our own script averages the atoms' charges, and gives any maximum of the density on a bond between two like atoms of a non-metal or metalloid to those atoms.", "Electrons between the atoms, as in an electride, count as an atom's unless the density has a maximum there.", "The remaining notes are on the crystal's structure and ground state.", "r²SCAN puts the magnetic metals Cr, Fe and Co too low in energy beside many of their compounds, so one that has been made can seem unstable, most of all where that element is among its competing phases.", "r²SCAN can give a metal moments that are too large, or that the real one lacks, and can choose the wrong order."], "caution": "The crystal's structure or ground state is in some doubt; see the notes after the results.", "structure": {"cell": {"a": 3.729, "b": 11.184, "c": 7.225}, "sites": [["Cr", "2a", 0, 0, 0], ["Ni", "2d", 0, 0, 0.5], ["Ni", "4i", 0, 0.3314, 0], ["Ni", "4j", 0, 0.3359, 0.5], ["Rh", "4l", 0, 0.5, 0.2492], ["Rh", "8n", 0, 0.1675, 0.2507]], "relaxed_in": "r²SCAN", "starting_structure": "a calculated one from the Alexandria database"}, "values": {"mean_charges_e": {"Cr": 0.99, "Ni": 0.16, "Rh": -0.3}, "charges_of_unlike_sites_e": {"Ni1": 0.21, "Ni2": 0.1, "Ni3": 0.19, "Rh1": -0.34, "Rh2": -0.27}, "mean_basin_volumes_Å3": {"Cr": 9.5, "Ni": 10.6, "Rh": 14.7}}, "ground_state": {"method": "r²SCAN", "program": "our DFT code", "energy_above_hull_meV_per_atom": 42, "magnetic_order": "ferrimagnetic"}, "notes_on_the_results": {"notes": ["The remaining notes are on the crystal's structure and ground state.", "The ground state leaves out spin–orbit coupling, which is strong on Rh, and can change or remove the moments, and with them the order and any gap."]}, "run_times": {"this_property": ["Our DFT code, r²SCAN single point with Bader charges (12 atoms, 600 k-points, spin-polarised): 2.1 min on 16 vCPUs (Intel Xeon)."]}}